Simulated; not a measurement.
{"formula": "KCuPO4", "space_group": "Cmce", "property": "relaxed structure and formation energy", "method": {"name": "r²SCAN", "program": "dft", "known_error": "On oxides and halides in our tests, it missed measured formation enthalpies by 0.07 eV per atom and volumes by 1% on average. Its competing phases and elements may have used any of our builds. Put on one zero, their energies agreed within 0.13 meV per atom in nine of ten, but about one magnetic run in fifty ended in another state."}, "notes": ["A learned potential took the relaxation's first steps, and DFT finished it. No distortion of lower symmetry was looked for, except any that an order of spins or orbitals brings, so the crystal may be unstable against one.", "The hull is built from a list of measured and predicted phases of these elements, in the same method. Most of those were relaxed by a learned potential and then loosely by DFT, which in a few left the potential's cell as it was.", "In our tests the cohesive energies of 22 transition metals missed by 0.4 eV per atom on average, and a compound carries its elements' errors in proportion.", "A label such as O1 counts that element's sites, in the structure's order.", "The formation energy is relative to bcc K, fcc Cu, black P (measured enthalpies usually start from red P or else from white P, which lies higher) and O₂ molecules.", "r²SCAN can choose the wrong magnetic order, or give one to a crystal that really has none."], "caution": "Some of these results are doubtful; see the notes after them.", "structure": {"cell": {"a": 7.022, "b": 6.51, "c": 17.834}, "sites": [["K", "8f", 0, 0.0137, 0.1715], ["Cu", "8c", 0.25, 0.25, 0], ["P", "8f", 0, 0.015, 0.3941], ["O", "8f", 0, 0.0969, 0.3156], ["O", "8f", 0, 0.1952, 0.4547], ["O", "16g", 0.1817, 0.1137, 0.5908]], "relaxed_in": "r²SCAN", "before_relaxation": {"source": "a calculated one from the Materials Cloud three-dimensional crystals database, as copied in the data set Massive Atomic Diversity", "space_group": "Cmce", "cell": {"a": 7.085, "b": 6.463, "c": 17.648}, "sites": [["K", "8f", 0, 0.0124, 0.17], ["Cu", "8c", 0.25, 0.25, 0], ["P", "8f", 0, 0.0135, 0.3937], ["O", "8f", 0, 0.0994, 0.3142], ["O", "8f", 0, 0.1949, 0.4566], ["O", "16g", 0.182, 0.1175, 0.5923]]}}, "values": {"formation_energy_eV_per_atom": -2.011, "energy_above_hull_meV_per_atom": 0, "cohesive_energy_eV_per_atom": 4.8, "band_gap_eV": 1.74, "gap_is_direct": false, "least_direct_gap_eV": 1.79, "density_g_per_cm3": 3.22, "volume_Å3_per_atom": 14.56, "magnetic_order": "antiferromagnetic", "kind_of_order_is_decided_in_this_method": true, "net_moment_μB_per_formula_unit": 0.0, "dimensions_of_bonding": 3, "is_polar": false, "nearest_neighbours_Å": {"P–O": 1.5, "Cu–O": 1.91, "K–O": 2.63}, "neighbours": {"K": "7 O at 2.63 to 3.10 Å [2 more O at 3.56 Å]", "Cu": "4 O (2 at 1.91 and 2 at 1.96 Å) [CuO₄ square]", "P": "4 O (1 at 1.50, 2 at 1.55 and 1 at 1.60 Å)", "O1": "1 P at 1.50 Å and 2 K at 2.63 and 2.72 Å", "O2": "1 P at 1.60 Å and 2 Cu at 1.96 Å", "O3": "1 P at 1.55 Å, 1 Cu at 1.91 Å (P–O–Cu 127°) and 2 K at 2.78 and 3.10 Å"}, "shortest_distances_of_other_pairs_Å": {"Cu–Cu": 3.26, "K–P": 3.45, "K–Cu": 3.85}, "lowest_mixture_of_other_formulas": [{"formula": "K2CuP2O7", "space_group": "P-42_1m", "share_of_atoms": 0.857, "formation_energy_eV_per_atom": -2.198, "structure_is_from": "the Materials Project"}, {"formula": "CuO", "space_group": "C2/c", "share_of_atoms": 0.143, "formation_energy_eV_per_atom": -0.771, "structure_is_from": "the Materials Project"}], "energy_above_that_mixture_meV_per_atom": -17}, "measured": ["Measured on KCuPO4 (P21): volume 14.19 Å³/atom (diffraction)."], "notes_on_the_results": {"notes": ["Through its 4 O, Cu shares corners with 2 Cu (Cu–O–Cu 127°) and 4 P. Through its 4 O, P shares corners with 4 Cu. That count leaves out K.", "Another structure of this formula, a measured one (COD 8104472) in space group Pbca, lies 1 meV per atom above the crystal, which counts as a tie, and has nearly the same volume.", "The band gap is indirect, from the zone-boundary point k = (0.5, 0.5, 0) to a point near k = (0.5, 0.19, 0.08). The least direct gap lies at the zone-boundary point k = (0.5, 0.5, 0). Here k is in the reciprocal axes of the conventional cell.", "Without a U, the gap in r²SCAN of a compound with moments on an open d shell can be several times too narrow."]}, "run_times": {"relaxation_and_ground_state": ["The learned potential PET-MAD, first guess at the structure, which DFT may not use (28 atoms): 15 s on 4 vCPUs (AMD EPYC).", "r²SCAN single point, 4 runs (28 atoms): from 15 s (24 k-points, spin-polarised) to 2.3 min (120 k-points, spin-polarised) on 4 vCPUs, summing to 3.8 min.", "r²SCAN single point, 16 runs (spin-polarised): from 10 s (28 atoms, 50 k-points, light settings) to 40 s (56 atoms, 32 k-points, light settings) on 16 vCPUs (AMD EPYC), summing to 5.6 min.", "r²SCAN single point (28 atoms, 120 k-points, spin-polarised): 3 s on one H100 GPU.", "r²SCAN relaxation (28 atoms, 50 k-points, spin-polarised, 7 steps): 5 s on one H100 GPU.", "r²SCAN relaxation (28 atoms, 24 k-points, spin-polarised, 6 steps): 24 s on 16 vCPUs (AMD EPYC).", "r²SCAN relaxation (28 atoms, 24 k-points, spin-polarised, 6 steps): 21 s on 4 vCPUs (AMD EPYC 9R45).", "r²SCAN single point with band energies, 3 runs (28 atoms, 120 k-points, spin-polarised): from 33 s (bands at 17 k-points) to 58 s (bands at 80 k-points) on 16 vCPUs (AMD EPYC), summing to 2.4 min.", "Together these used 2.5 vCPU-hours and 8 s of an H100."]}}